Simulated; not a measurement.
{"formula": "Y3Zn2Al3", "space_group": "Cmcm", "property": "plasma frequency and Fermi velocity", "method": {"name": "r²SCAN", "program": "The DFT code and BoltzTraP2 26.3.1", "known_error": "In our tests on 28 metals, its plasma frequencies missed the measured ones by 13% in the median and were mostly too high, most of all in the magnets Fe and FeSn, at 1.7 and 2.6 times the measured."}, "notes": ["BoltzTraP2 interpolated the bands from 836 irreducible k-points. The sums over the Fermi surface are at 300 K, without spin–orbit coupling. The plasma frequency is Drude's, unscreened. All electrons are taken to have one mean free path λ, which isn't calculated. Correlations that make electrons heavier are left out.", "These are the figures of the magnetic order that is given, and can change much with that order."], "caution": "The crystal's structure or ground state is in some doubt; see the notes after the results.", "structure": {"cell": {"a": 4.406, "b": 10.666, "c": 14.67}, "sites": [["Y", "4c", 0, 0.133, 0.25], ["Y", "8f", 0, 0.4114, 0.112], ["Zn", "8f", 0, 0.2947, 0.5998], ["Al", "4c", 0, 0.8386, 0.25], ["Al", "8f", 0, 0.1159, 0.0378]], "relaxed_in": "r²SCAN", "starting_structure": "a calculated one from the Alexandria database"}, "values": {"plasma_frequency_eV": 2.58, "rms_fermi_velocity_1e5_m_per_s": 3.53, "resistivity_times_mean_free_path_1e-16_ohm_m2": 27.9, "lowest_plasma_frequency_eV": 2.2, "highest_plasma_frequency_eV": 2.84, "resistivity_times_mean_free_path_along_best_axis_1e-16_ohm_m2": 23.8, "resistivity_times_mean_free_path_along_worst_axis_1e-16_ohm_m2": 39.5, "spin_polarisation_of_current_percent": 3}, "ground_state": {"method": "r²SCAN", "program": "dft", "energy_above_hull_meV_per_atom": 7, "magnetic_order": "ferromagnetic"}, "notes_on_the_results": {"notes": ["The plasma frequency is 2.84 eV along a, 2.66 along b and 2.20 along c, with a root mean square of 2.58.", "The resistivity times λ is 23.8 × 10⁻¹⁶ Ω m² along a, 25.0 along b and 39.5 along c, with a harmonic mean of 27.9.", "The mean plasma frequency is 1.85 eV for the majority spin and 1.80 eV for the minority spin, which add in squares. In these sums the two spins have 0.30 and 0.14 states per eV and atom, with root-mean-square velocities of 3.09 and 4.30 × 10⁵ m/s. With one relaxation time, the current's spin polarisation is 3%, in favour of the majority spin.", "The remaining notes are on the crystal's structure and ground state.", "DFT often gives a metal weak moments that the real one lacks, so this one's may not be real."]}, "run_times": {"this_property": ["r²SCAN single point with band energies, 7 runs (16 atoms, 288 k-points, spin-polarised): from 31 s (bands at 60 k-points) to 99 s (bands at 836 k-points) on 16 vCPUs (AMD EPYC), summing to 7.2 min.", "BoltzTraP2, band interpolation and Boltzmann transport, 4 runs (16 atoms): from 4 s (19 bands, 60 irreducible k-points) to 7 s (20 bands, 836 irreducible k-points) on 4 vCPUs (Intel Xeon), summing to 20 s.", "Together these used 2.0 vCPU-hours."]}}